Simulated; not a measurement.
{"material": "bilayer SnSeS", "family": "van der Waals bilayers", "design": {"layer": "SnSeS"}, "joint": "bilayer SnSeS", "method": "Two layers in vacuum, at 0 K, with their atoms and lattice relaxed in r²SCAN+rVV10 (PAW, 500 eV, and 700 eV for the lattice). They are also pressed up to 1.2 Å closer and relaxed again, and the lower minimum is kept. Stiffnesses are those between the layers' centres of mass, with each plane of atoms free to move as a whole, and that for shear is the mean of two directions. The parted layers keep the joint's lattice. Where a crystal has two unlike gaps that alternate, only one is calculated. Band gaps are found on a k-mesh, where any spin–orbit shift is r²SCAN's, and any shift to HSE06 is interpolated from a mesh that may be coarser. Energies and forces have no spin–orbit coupling or dipole correction. No other stacking, magnetic order or charge-density wave is sought.", "check_against_measurements": {"summary": "Against the shear modes of few-layer graphene, hBN and 18 stacks of chalcogenides, measured by Raman scattering or pump and probe, the mean shear stiffness was 38% off in a change between two of them, and it met the check's bar only without Bi₂Te₃ (Zhao et al., 2014), which had been set aside beforehand. It was too low in every case, and by 26 to 62% in the tellurides, among them MnBi₂Te₄ (Bartram et al., 2022), the only magnet or ternary, and one crystal's softer direction was threefold off (Froehlicher et al., 2017). Against breathing modes the normal stiffness was too low in 17 of 20 crystals, and most of its error is from Bi₂Te₃ and MnBi₂Te₄, whose measurements others contradict. The gap was 0.15 Å wider on average than 26 bulk crystals' (Crystallography Open Database), or 0.08 Å without the four whose outermost atoms are pnictogens. The work of separation missed its bar, and at 0.19 J/m² off in a change did no better than predicting none.", "properties": {"shear stiffness": {"bar": "met", "least_change_taken_as_resolved": "40%"}, "normal stiffness": {"bar": "missed, with an error in a change of 76% on all 20 crystals, against a bar of 28%, and 104% for predicting no change", "least_change_taken_as_resolved": "80%"}, "gap between the layers": {"bar": "missed, with an error in a change of 0.33 Å, against a bar of 0.15, and 0.64 for predicting no change", "least_change_taken_as_resolved": "0.35 Å"}}, "failed": {"work of separation": "an error in a change of 0.19 J/m², against a bar of 0.10 and 0.19 for predicting no change"}}, "start": "The layers began as they lie in a library's structure of the crystal, which a learned potential had relaxed. The library doesn't list that structure as measured. Their gap began at 3.35 Å. Once relaxed, they were pressed 1.2 Å closer and relaxed again, which led to the same energy, within 0.002 J/m².", "spins": "The calculation has no spin polarisation.", "k_mesh": [17, 17], "values": {"normal_stiffness_GPa_per_nm": 43.5, "breathing_mode_per_cm": 27.9, "breathing_mode_share_of_rigid_motion": 1.0, "shear_stiffness_GPa_per_nm": 15.7, "shear_modes_per_cm": [16.8, 16.8], "gap_between_outermost_nuclei_angstrom": 3.073, "nearest_atoms": "S–Se", "nearest_distance_angstrom": 3.76, "work_of_separation_J_per_m2": 0.253, "rigid_pull_angstrom_and_J_per_m2": [[-0.361, 0.0394], [-0.181, 0.0085], [-0.001, 0.0], [0.179, 0.0061], [0.359, 0.0209], [0.539, 0.0402], [0.719, 0.0612], [0.899, 0.0822], [1.079, 0.1019]], "one_layer_as_it_lies_in_the_joint": {"method": "HSE06 plus r²SCAN's spin–orbit shift", "band_gap_eV": 1.62}, "bilayer": {"method": "HSE06 plus r²SCAN's spin–orbit shift", "band_gap_eV": 1.37}}, "structure_before_relaxing": {"lattice_angstrom": [[3.803, 0.0, 0.0], [-1.9015, 3.2935, 0.0], [0.0, 0.0, 25.92]], "symbols": ["Sn", "S", "Se", "Sn", "S", "Se"], "positions_angstrom": [[0.0, 2.196, 9.83], [1.902, 1.098, 11.286], [0.0, 0.0, 8.232], [0.0, 2.196, 16.232], [1.902, 1.098, 17.688], [0.0, 0.0, 14.634]], "layer": [0, 0, 0, 1, 1, 1]}, "structure": {"lattice_angstrom": [[3.7397, 0.0, 0.0], [-1.8699, 3.2387, 0.0], [0.0, 0.0, 25.92]], "symbols": ["Sn", "S", "Se", "Sn", "S", "Se"], "positions_angstrom": [[0.0, 2.159, 9.978], [1.87, 1.08, 11.424], [0.0, 0.0, 8.382], [0.0, 2.159, 16.094], [1.87, 1.08, 17.539], [0.0, 0.0, 14.497]], "layer": [0, 0, 0, 1, 1, 1]}, "run_times": ["r²SCAN+rVV10 relaxation of the lattice in the DFT code, 2 runs (6 atoms): 201 to 267 s each on 4 vCPUs (AMD EPYC).", "r²SCAN+rVV10 relaxation, 3 runs (3 to 6 atoms): 23 to 67 s each on 4 vCPUs (AMD EPYC).", "r²SCAN+rVV10 single points, 6 runs (6 atoms): 93 to 708 s each on 4 vCPUs (AMD EPYC).", "r²SCAN+rVV10 band edges, 4 runs (3 to 6 atoms): 3 to 14 s each on 16 vCPUs (AMD EPYC, Intel Xeon).", "r²SCAN spin–orbit band edges, 2 runs (3 to 6 atoms): 8 to 24 s each on 16 vCPUs (AMD EPYC).", "HSE06 band edges, 2 runs (3 to 6 atoms): 9 to 18 s each on 16 vCPUs (AMD EPYC)."]}